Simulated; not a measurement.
{"formula": "InSb2Te", "space_group": "P4/mmm", "property": "Bader charges", "method": {"name": "r²SCAN+rVV10, with Bader's analysis of the density", "program": "our DFT code", "known_error": "In our tests on over 100 crystals, our DFT code's and VASP's mean charges of an element differed by 0.01 e in the median, and by about 0.3 e at most, in perchlorates, where our DFT code's match a calculation with all the electrons."}, "notes": ["Sites are numbered by element in the order of the structure's list, and are given only where an element's atoms differ by 0.05 e or more.", "A Bader charge is not an oxidation state: in a salt it's usually smaller, and in an alloy it also counts how the atoms share the space.", "Our own script averages the atoms' charges, and gives any maximum of the density on a bond between two like atoms of a non-metal or metalloid to those atoms.", "Electrons between the atoms, as in an electride, count as an atom's unless the density has a maximum there.", "The values leave out spin–orbit coupling."], "values": {"mean_charges_e": {"In": 0.62, "Sb": -0.03, "Te": -0.55}, "charges_of_unlike_sites_e": {"Sb1": -0.18, "Sb2": 0.11}, "mean_basin_volumes_Å3": {"In": 22.9, "Sb": 29.8, "Te": 34.2}}, "structure": {"cell": {"a": 4.377, "c": 6.096}, "sites": [["In", "1a", 0, 0, 0], ["Sb", "1b", 0, 0, 0.5], ["Sb", "1d", 0.5, 0.5, 0.5], ["Te", "1c", 0.5, 0.5, 0]], "relaxed_in": "r²SCAN+rVV10", "starting_structure": "a calculated one from the Alexandria database"}, "ground_state": {"method": "r²SCAN+rVV10", "program": "our DFT code", "energy_above_hull_meV_per_atom": 74, "magnetic_order": "none"}, "run_times": {"this_property": ["Our DFT code, r²SCAN+rVV10 single point with Bader charges (4 atoms, 1,792 k-points): 19 s on 4 vCPUs (AMD EPYC)."]}}